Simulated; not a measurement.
{"formula": "CsH2Te", "space_group": "Cmcm", "property": "orbital make-up of the electronic states", "method": {"name": "r²SCAN+rVV10, with Löwdin's projections of the states", "program": "our DFT code", "known_error": "In our tests on 61 crystals, our DFT code and VASP agreed within 0.05 eV on a centre and 1 point on a share nine times in ten, but another choice of orbitals often changes a share by 10 to 60% of itself, and typically moves a centre by 0.1 eV, or by 0.3 for an early metal's d and 0.7 for a metal's p."}, "notes": ["Our DFT code projects the states on free atoms' orbitals, made orthogonal by Löwdin's method, and our own script averages over energy, so counts and shares are approximate.", "A shell's centre is the mean energy of the middle 80% of its filled states, over all its element's atoms, and its marks are the means around their 10% and 90% points. Its count includes its share of the bonds, so a formally empty shell has one too.", "Energies are from the Fermi level, and states are counted down to −12 eV, or −17 for Cs 5p, Te 5s and Te 5p. A shell may have gaps between its marks, so its centre is a mean and needn't be a level. Weight in a distant band can pull a mark far out, and the centre too.", "Densities of states are of both spins, and are converged to about 5%, except beside narrow peaks and in dips. Those at the Fermi level are averaged over about 0.1 eV, so beside a steep edge they take in its tail.", "The empty d shell of Cs isn't projected on, though those of Ca, Sr and Ba are. So the other atoms' figures take in part of that weight, and can read up to about a fifth higher than they would beside one of those three.", "The rest of the states lies in shells that aren't named, such as most elements' outer s, or in no orbital, as between the atoms. Most metals' empty p shells aren't projected on, so their neighbours' counts and shares take in part of that weight.", "These states are calculated without spin–orbit coupling, which would split Cs 5p and Te 5p."], "caution": "The crystal's structure or ground state is in some doubt; see the notes after the results.", "structure": {"cell": {"a": 5.816, "b": 12.871, "c": 5.746}, "sites": [["Cs", "4c", 0, 0.1339, 0.25], ["H", "8f", 0, 0.2745, 0.6849], ["Te", "4c", 0, 0.4569, 0.25]], "relaxed_in": "r²SCAN+rVV10", "starting_structure": "a calculated one from the Alexandria database"}, "values": {"filled_shells": {"Cs 5p": {"electrons_per_atom": 6.0, "centre_eV": -10.04, "lower_mark_eV": -10.4, "upper_mark_eV": -9.3}, "H 1s": {"electrons_per_atom": 1.0, "centre_eV": -8.66, "lower_mark_eV": -10.3, "upper_mark_eV": -8.3}, "Te 5s": {"electrons_per_atom": 1.9, "centre_eV": -11.02, "lower_mark_eV": -12.3, "upper_mark_eV": -8.8}, "Te 5p": {"electrons_per_atom": 4.7, "centre_eV": -2.45, "lower_mark_eV": -4.7, "upper_mark_eV": -1.2}}, "states_at_the_fermi_level_per_eV_per_atom": 0.088, "mean_states_per_eV_per_atom_in_ranges_from_the_fermi_level": {"−1.5 to 0 eV": 0.16, "−0.3 to 0 eV": 0.062, "0 to 0.3 eV": 0.064, "0 to 1.5 eV": 0.17}, "shares_at_the_fermi_level_percent": {"Te 5p": 83, "Te 5s": 7, "H 1s": 3, "the rest": 8}, "states_at_the_fermi_level_per_eV_per_atom_of_its_element": {"H 1s": 0.006, "Te 5s": 0.024, "Te 5p": 0.29}}, "ground_state": {"method": "r²SCAN+rVV10", "program": "our DFT code", "energy_above_hull_meV_per_atom": 54, "magnetic_order": "none"}, "notes_on_the_results": {"notes": ["Within 1.5 eV of the Fermi level the density of states, per eV and atom and averaged over about 0.1 eV, is highest (0.47) at −1.30 eV. It stays above half of that from −1.48 to −1.07 eV. Within 1.5 eV of the Fermi level it is lowest (0.015) at the upper end of that range.", "The remaining notes are on the crystal's structure and ground state.", "The ground state's bands, in r²SCAN+rVV10, touch or overlap only slightly, and that functional can close a real gap."]}, "run_times": {"this_property": ["Our DFT code, r²SCAN+rVV10 single point with density of states (8 atoms, 294 k-points, 2,028-point k-mesh for the density of states): 27 s on 16 vCPUs (Intel Xeon)."]}}